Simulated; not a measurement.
{"formula": "CsAgScCl5", "space_group": "C2/c", "property": "band gap", "method": {"name": "HSE06, without phonons or spin–orbit coupling, but for the values that name the coupling", "program": "dft"}, "structure": {"cell": {"a": 8.25, "b": 12.062, "c": 9.549, "beta": 105.05}, "sites": [["Cs", "4e", 0, 0.3453, 0.25], ["Ag", "4e", 0, 0.6707, 0.25], ["Sc", "4a", 0, 0, 0], ["Cl", "4e", 0, 0.0612, 0.25], ["Cl", "8f", 0.0921, 0.1892, 0.5801], ["Cl", "8f", 0.2019, 0.4372, 0.9584]], "relaxed_in": "r²SCAN+rVV10", "starting_structure": "a calculated one from the Alexandria database"}, "values": {"band_gap_eV": 4.15, "gap_type": "direct", "valence_top_at": "Γ", "conduction_bottom_at": "Γ", "least_direct_gap_eV": 4.15, "band_gap_with_spin_orbit_eV": 4.13}, "ground_state": {"method": "r²SCAN+rVV10", "program": "dft", "energy_above_hull_meV_per_atom": 58, "band_gap_eV": 2.97, "magnetic_order": "none"}, "notes_on_the_results": {"notes": ["The gap with spin–orbit coupling is HSE06's, less the 0.02 eV that the coupling takes from the gap in r²SCAN on this structure."], "on_the_method": {"known_error": "In our tests on ten ionic halides to which it gave 4 to 6 eV, HSE06 was 1.1 to 2.6 eV narrower than the measured band gap."}}, "run_times": {"this_property": ["HSE06 single point with band energies (16 atoms, 24 k-points, bands at 2 k-points): 44 s on 16 vCPUs (Intel Xeon).", "r²SCAN single point (16 atoms, 24 k-points): 10 s on 4 vCPUs (Intel Xeon).", "r²SCAN single point (16 atoms, 100 k-points): 17 s on 16 vCPUs (Intel Xeon).", "r²SCAN single point with band energies (16 atoms, 24 k-points, bands at 55 k-points): 10 s on 16 vCPUs (Intel Xeon).", "r²SCAN single point with band energies (16 atoms, 24 k-points, bands at 5 k-points): 24 s on 4 vCPUs (Intel Xeon).", "r²SCAN+SOC single point with band energies (16 atoms, 24 k-points, with a search for the band edges over many further k-points): 48 s on 16 vCPUs (Intel Xeon).", "Together these used 34 vCPU-minutes.", "Of these, the runs added for a study of the band edges with spin–orbit coupling (methods run: r²SCAN, r²SCAN+SOC) used 22 vCPU-minutes.", "A calculation may also rest on runs that weren't added for it."]}}